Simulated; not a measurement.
{"material": "ScH₂ on c-BN(001)", "family": "contacts to nitride semiconductors", "design": {"semiconductor": "c-BN", "face": "(001)", "contact": "ScH2"}, "name": "ScH₂ on c-BN(001)", "semiconductor": "c-BN", "semiconductor_face": "(001)", "contact": "ScH2", "contact_structure": "relaxed from COD 9009038", "contact_space_group": "Fm-3m", "spin": "none, so any magnetic order is left out", "terminating_element": null, "segregated_element": null, "method": "Periodic cells of alternating semiconductor and contact, each with two interfaces and its own orientation of the contact, which takes the strain. The learned potential PET-MAD chose each cell's endings and arrangement. Our DFT code then relaxed all but the semiconductor's middle in r²SCAN (PAW, 480 eV). A barrier joins r²SCAN's Fermi level to the bulk's HSE06 band edges through the electrostatic potential in that middle, with spin–orbit coupling in the valence edge. It and the interface energy are means of the cell's two interfaces. The interface energy is against the bulk semiconductor and the strained contact, whose strain energy is the learned potential's, at the chemical potentials given, which are in the middle of any range that is left free, and against the pure element for any added atoms. That with no reservoir has each cell at the potentials that favour it least, of those that the two crystals allow. A relaxation has settled once its forces are under 0.12 eV/Å and the next step promises under 0.03 eV, or once they are under 0.35 eV/Å and two steps have gained under 0.03 eV.", "check_against_measurements": {"summary": "This method failed its comparison with measurements on such contacts. Against published electron barriers of 13 contacts on GaN and AlN, it was 1.16 eV off (root mean square), though studies of n-type and p-type layers differ by more than that among themselves. Within one study, the difference between two contacts was 1.00 eV off, which is worse than the 0.42 eV of predicting none. AlGaN₂, BN, most compounds and interface energies are unchecked. That comparison came before the search was made to favour stoichiometric faces, and a rerun of most of its cases was still worse than predicting none. The calculated gaps of GaN and AlN are 3.15 and 5.61 eV, against a measured 3.43 (Liu et al., MRS Proceedings) and 6.02 (Physical Review B 82, 075208, 2010). So these values are this method's, and aren't known to be a real contact's.", "properties": {}}, "notes": ["with one cell, the barrier is that of the arrangement found, and another search could give a different one", "every interface is clean and at 0 K; the search lets the outer 3 to 4 Å of each crystal mix, which for a reactive metal can take up most or all of the contact, as that may be only 11 Å thick", "the search is short and can miss the lowest arrangement, and the barriers have no image lowering or band bending", "the k-mesh is shifted to leave out the zone's centre, so states at a band's very edge aren't sampled; a negative barrier means that the Fermi level lies in the band, and its size is rough", "VASP supplied the band edges' small steps from the k-mesh to the true extrema, and the spin–orbit shift", "in choosing the cells, any more or less N than a stoichiometric face has was priced at whichever end of the semiconductor's range of chemical potentials favours it least"], "electron_barrier_eV": 3.3, "hole_barrier_eV": 2.48, "hse06_band_gap_eV": 5.78, "interface_energy_J_per_m2": 2.47, "interface_energy_with_no_reservoir_J_per_m2": 3.25, "values_are": "means over the cells", "cells_without_a_result": 0, "barrier_standard_error_eV": 0.27, "barrier_standard_error_is": "from the 0.27 eV by which such a contact's cells usually scatter", "chemical_potentials_against_the_elements_eV": {"B": -1.32, "N": -1.32, "Sc": -1.14, "H": -0.57}, "cells": [{"contact_face": "(100)", "contact_strains_percent": [-4.0, -4.0], "area_angstrom2": 52.2, "formula": "H51B74N74Sc30", "electron_barrier_eV": 3.3, "hole_barrier_eV": 2.48, "interface_energy_J_per_m2": 2.47, "rough_electron_barriers_at_the_semiconductors_upper_and_lower_faces_from_the_field_in_its_middle_eV": [3.07, 3.52], "k_mesh": [4, 4, 1], "largest_force_eV_per_angstrom": 0.185, "relaxation_settled": true, "thickest_mixed_layer_angstrom": 0.3, "contact_atoms": 81, "contact_atoms_over_3.6_angstrom_from_the_semiconductors": 48, "structure_from_the_learned_potential": {"lattice_angstrom": [[5.11, 5.11, 0.0], [-5.11, 5.11, 0.0], [1.06, 0.242, 31.357]], "species": ["Sc", "Sc", "Sc", "Sc", "Sc", "H", "H", "H", "H", "H", "H", "H", "H", "H", "H", "Sc", "Sc", "Sc", "Sc", "Sc", "N", "B", "N", "N", "N", "N", "B", "B", "B", "B", "B", "B", "B", "B", "N", "N", "N", "N", "N", "N", "N", "N", "B", "B", "B", "B", "B", "B", "B", "B", "N", "N", "N", "N", "N", "N", "N", "N", "B", "B", "B", "B", "B", "B", "B", "B", "N", "N", "N", "N", "N", "N", "N", "N", "B", "B", "B", "B", "B", "B", "B", "B", "N", "N", "N", "N", "N", "N", "N", "N", "B", "B", "B", "B", "B", "B", "B", "B", "N", "N", "N", "N", "N", "N", "N", "N", "B", "B", "B", "B", "B", "B", "B", "B", "N", "N", "N", "N", "N", "N", "N", "N", "B", "B", "B", "B", "B", "B", "B", "B", "N", "N", "N", "N", "N", "N", "N", "N", "B", "B", "B", "B", "B", "B", "B", "B", "N", "N", "N", "N", "N", "N", "N", "N", "B", "B", "B", "B", "B", "B", "B", "B", "N", "N", "N", "N", "B", "H", "N", "Sc", "Sc", "Sc", "Sc", "Sc", "H", "H", "H", "H", "H", "H", "H", "H", "H", "H", "Sc", "Sc", "Sc", "Sc", "Sc", "H", "H", "H", "H", "H", "H", "H", "H", "H", "H", "Sc", "Sc", "Sc", "Sc", "Sc", "H", "H", "H", "H", "H", "H", "H", "H", "H", "H", "Sc", "Sc", "Sc", "Sc", "Sc", "H", "H", "H", "H", "H", "H", "H", "H", "H", "H"], "cartesian_positions_angstrom": [[-0.86, 7.313, -12.105], [-1.895, 4.229, -12.021], [-4.957, 5.268, -12.0], [2.206, 6.286, -12.003], [1.146, 3.19, -11.968], [-2.386, 7.721, -10.885], [-1.41, 5.816, -10.872], [0.689, 6.859, -10.852], [1.68, 4.75, -10.814], [-0.35, 8.861, -10.816], [-3.37, 4.806, -10.778], [-0.41, 3.714, -10.754], [3.7, 5.731, -10.734], [0.65, 1.619, -10.696], [-2.393, 2.704, -10.674], [0.104, 5.357, -9.643], [3.144, 4.086, -9.538], [1.186, 8.459, -9.466], [-2.725, 6.328, -9.405], [-0.934, 2.108, -9.312], [-0.49, 7.608, -8.607], [1.177, 3.122, -8.282], [-1.297, 5.003, -8.175], [-3.836, 5.072, -8.163], [3.84, 5.263, -8.103], [1.307, 4.76, -8.061], [-2.557, 5.023, -7.313], [0.006, 0.045, -7.312], [2.59, 5.102, -7.233], [-0.038, 5.04, -7.235], [-0.127, 7.645, -7.223], [-2.169, 2.541, -7.136], [-0.202, 2.6, -7.11], [2.311, 2.598, -7.106], [0.004, 6.387, -6.374], [-2.556, 6.402, -6.366], [-0.018, 8.918, -6.37], [2.557, 6.383, -6.329], [-2.543, 3.806, -6.315], [0.012, 1.275, -6.28], [2.578, 3.814, -6.27], [-0.05, 3.859, -6.214], [1.269, 8.916, -5.442], [1.284, 6.404, -5.428], [-1.292, 6.392, -5.426], [-3.843, 6.388, -5.404], [-1.27, 8.926, -5.392], [-1.263, 1.265, -5.387], [1.257, 3.836, -5.357], [-1.299, 3.846, -5.352], [-3.83, 5.098, -4.536], [1.271, 7.662, -4.525], [-1.29, 5.129, -4.509], [1.278, 5.124, -4.513], [-1.274, 7.651, -4.52], [3.842, 5.101, -4.51], [1.275, 2.547, -4.495], [-1.292, 2.552, -4.496], [5.117, 5.107, -3.61], [-0.009, 2.553, -3.598], [-2.565, 2.553, -3.604], [-2.561, 5.113, -3.611], [2.556, 2.554, -3.604], [2.559, 5.111, -3.606], [-0.003, 5.118, -3.605], [-0.001, 7.664, -3.613], [0.0, 1.278, -2.71], [0.0, 3.832, -2.71], [-2.555, 3.832, -2.71], [-2.555, 6.387, -2.71], [2.555, 3.832, -2.71], [2.555, 6.387, -2.71], [0.0, 6.387, -2.71], [0.0, 8.942, -2.71], [-3.832, 3.832, -1.807], [1.278, 1.278, -1.807], [3.832, 6.387, -1.807], [-1.278, 3.832, -1.807], [-1.278, 6.387, -1.807], [3.832, 3.832, -1.807], [1.278, 3.832, -1.807], [1.278, 6.387, -1.807], [-3.832, 5.11, -0.903], [1.278, 2.555, -0.903], [-1.278, 2.555, -0.903], [-1.278, 5.11, -0.903], [-1.278, 7.665, -0.903], [3.832, 5.11, -0.903], [1.278, 5.11, -0.903], [1.278, 7.665, -0.903], [-2.555, 2.555, 0.0], [-2.555, 5.11, 0.0], [5.11, 5.11, 0.0], [0.0, 2.555, 0.0], [0.0, 5.11, 0.0], [0.0, 7.665, 0.0], [2.555, 2.555, 0.0], [2.555, 5.11, 0.0], [-2.555, 3.832, 0.903], [-2.555, 6.387, 0.903], [0.0, 1.278, 0.903], [0.0, 3.832, 0.903], [0.0, 6.387, 0.903], [0.0, 8.942, 0.903], [2.555, 3.832, 0.903], [2.555, 6.387, 0.903], [3.832, 6.387, 1.807], [-1.278, 3.832, 1.807], [-3.832, 3.832, 1.807], [1.278, 1.278, 1.807], [1.278, 3.832, 1.807], [1.278, 6.387, 1.807], [-1.278, 6.387, 1.807], [3.832, 3.832, 1.807], [-1.278, 2.555, 2.71], [-1.278, 5.11, 2.71], [-3.832, 5.11, 2.71], [1.278, 2.555, 2.71], [1.278, 5.11, 2.71], [1.278, 7.665, 2.71], [-1.278, 7.665, 2.71], [3.832, 5.11, 2.71], [5.113, 5.122, 3.608], [-0.004, 2.548, 3.611], [2.552, 7.664, 3.612], [-2.557, 5.108, 3.6], [2.553, 2.558, 3.6], [2.554, 5.11, 3.608], [0.002, 5.107, 3.608], [0.01, 7.668, 3.606], [2.55, 3.837, 4.497], [-2.555, 6.381, 4.499], [0.022, 8.959, 4.502], [-0.019, 3.822, 4.507], [0.022, 6.387, 4.513], [2.559, 6.39, 4.523], [-2.567, 3.83, 4.513], [-0.005, 1.275, 4.533], [-1.257, 8.968, 5.353], [-1.263, 6.409, 5.366], [1.252, 3.819, 5.385], [-1.299, 3.822, 5.397], [1.28, 1.285, 5.408], [1.302, 6.377, 5.435], [-3.825, 3.839, 5.426], [3.815, 6.389, 5.448], [-1.245, 7.714, 6.215], [-1.284, 5.083, 6.273], [1.272, 2.538, 6.28], [1.271, 5.092, 6.323], [3.824, 5.09, 6.319], [-3.805, 5.108, 6.365], [-1.31, 2.572, 6.377], [1.277, 7.659, 6.389], [-2.502, 5.35, 7.101], [2.601, 2.768, 7.095], [2.551, 4.686, 7.128], [-2.575, 2.696, 7.225], [0.0, 5.076, 7.232], [-0.07, 7.705, 7.237], [5.039, 5.109, 7.305], [0.041, 2.55, 7.311], [-0.331, 6.364, 8.069], [0.169, 3.823, 8.11], [-0.045, 1.276, 8.163], [-0.104, 8.965, 8.173], [-1.983, 6.49, 8.281], [2.481, 5.222, 8.302], [-2.608, 3.055, 8.607], [2.137, 3.477, 9.349], [-3.872, 5.294, 9.407], [-0.98, 4.575, 9.546], [3.401, 6.579, 9.555], [0.269, 7.587, 9.646], [2.75, 4.976, 10.664], [1.652, 1.935, 10.703], [0.67, 4.002, 10.741], [-1.367, 8.107, 10.762], [-0.25, 0.859, 10.804], [-0.325, 6.017, 10.829], [-1.306, 2.963, 10.839], [1.778, 7.015, 10.861], [0.738, 9.094, 10.882], [-2.466, 4.973, 10.89], [-1.883, 6.552, 11.99], [1.215, 5.496, 12.021], [0.203, 2.442, 12.027], [4.266, 4.486, 12.036], [-2.871, 3.453, 12.125], [1.723, 1.925, 13.232], [0.686, 9.088, 13.261], [-0.335, 6.018, 13.224], [-1.323, 2.942, 13.265], [2.741, 4.992, 13.234], [1.715, 7.012, 13.268], [0.697, 3.972, 13.236], [-0.317, 0.906, 13.241], [-1.352, 8.052, 13.233], [-2.361, 5.016, 13.255], [3.258, 6.52, 14.479], [2.23, 3.46, 14.464], [-3.899, 5.508, 14.477], [0.183, 7.546, 14.472], [-0.832, 4.486, 14.473], [-0.32, 0.903, 15.692], [-1.349, 8.059, 15.683], [-2.365, 4.994, 15.687], [1.721, 7.032, 15.687], [0.699, 3.965, 15.688], [-0.322, 6.011, 15.686], [-1.338, 2.944, 15.69], [2.741, 4.984, 15.689], [1.719, 1.928, 15.689], [0.698, 9.078, 15.688], [1.212, 5.495, 16.904], [0.19, 2.434, 16.913], [4.272, 4.481, 16.903], [-1.86, 6.526, 16.899], [-2.872, 3.46, 16.898], [2.74, 4.976, 18.149], [1.723, 1.923, 18.145], [0.708, 9.099, 18.11], [-0.329, 6.001, 18.11], [-1.344, 2.944, 18.138], [-2.369, 4.993, 18.136], [1.745, 7.026, 18.106], [0.705, 3.958, 18.142], [-0.32, 0.896, 18.142], [-1.37, 8.06, 18.121]]}, "structure_relaxed_in_r2scan": {"lattice_angstrom": [[5.11, 5.11, 0.0], [-5.11, 5.11, 0.0], [1.054, 0.218, 31.469]], "species": ["Sc", "Sc", "Sc", "Sc", "Sc", "H", "H", "H", "H", "H", "H", "H", "H", "H", "H", "Sc", "Sc", "Sc", "Sc", "Sc", "N", "B", "N", "N", "N", "N", "B", "B", "B", "B", "B", "B", "B", "B", "N", "N", "N", "N", "N", "N", "N", "N", "B", "B", "B", "B", "B", "B", "B", "B", "N", "N", "N", "N", "N", "N", "N", "N", "B", "B", "B", "B", "B", "B", "B", "B", "N", "N", "N", "N", "N", "N", "N", "N", "B", "B", "B", "B", "B", "B", "B", "B", "N", "N", "N", "N", "N", "N", "N", "N", "B", "B", "B", "B", "B", "B", "B", "B", "N", "N", "N", "N", "N", "N", "N", "N", "B", "B", "B", "B", "B", "B", "B", "B", "N", "N", "N", "N", "N", "N", "N", "N", "B", "B", "B", "B", "B", "B", "B", "B", "N", "N", "N", "N", "N", "N", "N", "N", "B", "B", "B", "B", "B", "B", "B", "B", "N", "N", "N", "N", "N", "N", "N", "N", "B", "B", "B", "B", "B", "B", "B", "B", "N", "N", "N", "N", "B", "H", "N", "Sc", "Sc", "Sc", "Sc", "Sc", "H", "H", "H", "H", "H", "H", "H", "H", "H", "H", "Sc", "Sc", "Sc", "Sc", "Sc", "H", "H", "H", "H", "H", "H", "H", "H", "H", "H", "Sc", "Sc", "Sc", "Sc", "Sc", "H", "H", "H", "H", "H", "H", "H", "H", "H", "H", "Sc", "Sc", "Sc", "Sc", "Sc", "H", "H", "H", "H", "H", "H", "H", "H", "H", "H"], "cartesian_positions_angstrom": [[-0.826, 7.35, -12.129], [-1.864, 4.252, -12.063], [-4.93, 5.289, -12.042], [2.232, 6.306, -12.04], [1.158, 3.205, -11.956], [-2.361, 7.721, -10.875], [-1.393, 5.847, -10.884], [0.731, 6.878, -10.857], [1.702, 4.775, -10.818], [-0.312, 8.898, -10.826], [-3.33, 4.83, -10.783], [-0.404, 3.755, -10.739], [3.71, 5.752, -10.745], [0.663, 1.627, -10.695], [-2.359, 2.72, -10.694], [0.129, 5.413, -9.615], [3.185, 4.101, -9.544], [1.233, 8.492, -9.43], [-2.701, 6.338, -9.385], [-0.937, 2.107, -9.272], [-0.47, 7.617, -8.626], [1.217, 3.14, -8.298], [-1.292, 5.022, -8.181], [-3.829, 5.09, -8.162], [3.853, 5.261, -8.104], [1.314, 4.762, -8.075], [-2.551, 5.04, -7.299], [0.009, 0.035, -7.307], [2.593, 5.12, -7.237], [-0.038, 5.033, -7.231], [-0.114, 7.637, -7.239], [-2.28, 2.545, -7.245], [-0.08, 2.592, -7.112], [2.282, 2.609, -7.081], [0.003, 6.381, -6.381], [-2.556, 6.409, -6.359], [-0.006, 8.911, -6.376], [2.557, 6.396, -6.342], [-2.537, 3.81, -6.335], [0.02, 1.282, -6.293], [2.584, 3.834, -6.276], [-0.036, 3.847, -6.236], [1.284, 8.917, -5.46], [1.289, 6.404, -5.448], [-1.285, 6.398, -5.435], [-3.846, 6.378, -5.41], [-1.264, 8.929, -5.41], [-1.268, 1.263, -5.418], [1.261, 3.854, -5.376], [-1.297, 3.84, -5.384], [-3.826, 5.097, -4.528], [1.274, 7.663, -4.529], [-1.288, 5.126, -4.513], [1.277, 5.127, -4.512], [-1.268, 7.659, -4.515], [3.841, 5.101, -4.511], [1.28, 2.557, -4.502], [-1.286, 2.548, -4.501], [5.115, 5.106, -3.617], [-0.004, 2.552, -3.607], [-2.558, 2.551, -3.615], [-2.557, 5.112, -3.615], [2.556, 2.553, -3.61], [2.557, 5.113, -3.612], [-0.003, 5.12, -3.612], [0.005, 7.662, -3.617], [0.0, 1.278, -2.71], [0.0, 3.832, -2.71], [-2.555, 3.832, -2.71], [-2.555, 6.387, -2.71], [2.555, 3.832, -2.71], [2.555, 6.387, -2.71], [0.0, 6.387, -2.71], [0.0, 8.942, -2.71], [-3.832, 3.832, -1.807], [1.278, 1.278, -1.807], [3.832, 6.387, -1.807], [-1.278, 3.832, -1.807], [-1.278, 6.387, -1.807], [3.832, 3.832, -1.807], [1.278, 3.832, -1.807], [1.278, 6.387, -1.807], [-3.832, 5.11, -0.903], [1.278, 2.555, -0.903], [-1.278, 2.555, -0.903], [-1.278, 5.11, -0.903], [-1.278, 7.665, -0.903], [3.832, 5.11, -0.903], [1.278, 5.11, -0.903], [1.278, 7.665, -0.903], [-2.555, 2.555, 0.0], [-2.555, 5.11, 0.0], [5.11, 5.11, 0.0], [0.0, 2.555, 0.0], [0.0, 5.11, 0.0], [0.0, 7.665, 0.0], [2.555, 2.555, 0.0], [2.555, 5.11, 0.0], [-2.555, 3.832, 0.903], [-2.555, 6.387, 0.903], [0.0, 1.278, 0.903], [0.0, 3.832, 0.903], [0.0, 6.387, 0.903], [0.0, 8.942, 0.903], [2.555, 3.832, 0.903], [2.555, 6.387, 0.903], [3.832, 6.387, 1.807], [-1.278, 3.832, 1.807], [-3.832, 3.832, 1.807], [1.278, 1.278, 1.807], [1.278, 3.832, 1.807], [1.278, 6.387, 1.807], [-1.278, 6.387, 1.807], [3.832, 3.832, 1.807], [-1.278, 2.555, 2.71], [-1.278, 5.11, 2.71], [-3.832, 5.11, 2.71], [1.278, 2.555, 2.71], [1.278, 5.11, 2.71], [1.278, 7.665, 2.71], [-1.278, 7.665, 2.71], [3.832, 5.11, 2.71], [5.113, 5.114, 3.612], [-0.006, 2.549, 3.614], [2.552, 7.658, 3.616], [-2.557, 5.107, 3.609], [2.552, 2.562, 3.604], [2.552, 5.112, 3.612], [0.002, 5.108, 3.609], [0.012, 7.668, 3.609], [2.547, 3.841, 4.501], [-2.554, 6.385, 4.499], [0.022, 8.954, 4.511], [-0.014, 3.824, 4.507], [0.013, 6.388, 4.515], [2.556, 6.39, 4.533], [-2.562, 3.822, 4.518], [-0.01, 1.272, 4.532], [-1.258, 8.955, 5.372], [-1.262, 6.407, 5.379], [1.249, 3.814, 5.403], [-1.292, 3.82, 5.41], [1.272, 1.291, 5.415], [1.294, 6.379, 5.442], [-3.821, 3.844, 5.438], [3.809, 6.387, 5.46], [-1.256, 7.702, 6.232], [-1.275, 5.079, 6.285], [1.276, 2.536, 6.293], [1.277, 5.099, 6.328], [3.809, 5.088, 6.33], [-3.811, 5.113, 6.37], [-1.308, 2.568, 6.383], [1.276, 7.66, 6.386], [-2.5, 5.382, 7.09], [2.594, 2.693, 7.105], [2.54, 4.73, 7.138], [-2.577, 2.708, 7.241], [0.006, 5.072, 7.245], [-0.073, 7.707, 7.239], [5.033, 5.106, 7.315], [0.034, 2.548, 7.32], [-0.336, 6.361, 8.083], [0.169, 3.817, 8.126], [-0.044, 1.273, 8.17], [-0.112, 8.962, 8.182], [-1.975, 6.477, 8.294], [2.472, 5.262, 8.297], [-2.61, 3.056, 8.623], [2.138, 3.472, 9.328], [-3.871, 5.289, 9.413], [-0.948, 4.567, 9.585], [3.447, 6.585, 9.585], [0.307, 7.578, 9.647], [2.769, 4.966, 10.666], [1.656, 1.935, 10.693], [0.697, 4.009, 10.754], [-1.346, 8.116, 10.751], [-0.21, 0.84, 10.82], [-0.298, 6.023, 10.839], [-1.256, 2.966, 10.853], [1.796, 6.994, 10.862], [0.763, 9.1, 10.889], [-2.461, 4.966, 10.876], [-1.864, 6.551, 12.01], [1.237, 5.5, 12.051], [0.229, 2.434, 12.077], [4.292, 4.473, 12.085], [-2.837, 3.445, 12.159], [1.749, 1.921, 13.275], [0.716, 9.083, 13.299], [-0.317, 6.019, 13.264], [-1.292, 2.94, 13.309], [2.762, 4.982, 13.283], [1.738, 7.006, 13.312], [0.728, 3.973, 13.28], [-0.288, 0.897, 13.287], [-1.335, 8.047, 13.271], [-2.343, 5.021, 13.28], [3.282, 6.519, 14.511], [2.258, 3.455, 14.512], [-3.876, 5.501, 14.518], [0.204, 7.538, 14.509], [-0.811, 4.486, 14.502], [-0.3, 0.9, 15.749], [-1.326, 8.059, 15.743], [-2.341, 4.994, 15.743], [1.744, 7.021, 15.743], [0.724, 3.969, 15.746], [-0.294, 6.005, 15.739], [-1.314, 2.943, 15.743], [2.761, 4.989, 15.75], [1.744, 1.929, 15.747], [0.714, 9.079, 15.748], [1.236, 5.493, 16.998], [0.212, 2.434, 16.987], [4.294, 4.477, 16.995], [-1.835, 6.525, 16.973], [-2.851, 3.459, 16.974], [2.754, 4.963, 18.24], [1.748, 1.926, 18.227], [0.733, 9.104, 18.188], [-0.309, 6.01, 18.202], [-1.318, 2.943, 18.209], [-2.343, 5.0, 18.209], [1.771, 7.031, 18.186], [0.73, 3.952, 18.227], [-0.296, 0.899, 18.215], [-1.359, 8.058, 18.22]]}}], "notes_on_the_results": {"notes": ["the search could add or remove atoms at the chemical potentials given, as if from a reservoir, and the interface energy includes what that gained; had the two crystals been their only source, with pure elements left over, the same cells would give 3.25 J/m², or less if those elements reacted in turn"]}, "run_times": ["structure search with the learned potential PET-MAD (229 atoms): 1,680 s on 16 vCPUs (AMD EPYC).", "r²SCAN relaxation in our DFT code (229 atoms): 485 s on 16 vCPUs (Intel Xeon).", "r²SCAN single point in our DFT code (229 atoms): 641 s on 16 vCPUs (Intel Xeon)."]}